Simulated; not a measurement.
{"formula": "CrPSe3", "space_group": "Pnma", "property": "magnetic ground state among collinear orders", "method": {"name": "r²SCAN+rVV10", "program": "dft", "known_error": "On insulators without a U in our tests, it told rightly whether a magnet has a net moment or is an antiferromagnet in 124 of 135, missed measured ordered moments by 0.4 μB on average, and gave an order to 9 of 22 that really have none. Its competing phases and elements may have used any of our builds. Put on one zero, their energies agreed within 0.13 meV per atom in nine of ten, but about one magnetic run in fifty ended in another state."}, "notes": ["The moments are spins alone, and a site's is that within a sphere whose radius is about 0.4 of its atom's shortest bond.", "A label such as Se3 counts that element's sites, in the structure's order.", "Without a U, the gap in r²SCAN+rVV10 of a compound with moments on an open d shell can be several times too narrow."], "caution": "Some of these results are doubtful; see the notes after them.", "values": {"magnetic_order": "ferromagnetic", "kind_of_order_is_decided_in_this_method": true, "net_moment_μB_per_formula_unit": 3.0, "magnetisation_T": 0.32, "site_moments_μB": {"Cr": 2.9, "P": 0.04, "Se3": -0.1, "Se2": -0.05, "Se1": -0.06}, "list_of_orders": [{"order": "parallel spins", "energy_meV_per_magnetic_atom": 0}, {"order": "spins opposed in none of the Cr–Cr pairs at 3.61 Å, none at 3.63 Å and half at 6.46 Å", "energy_meV_per_magnetic_atom": 9.4}, {"order": "spins opposed in none of the Cr–Cr pairs at 3.61 Å, half at 3.63 Å and none at 6.46 Å", "energy_meV_per_magnetic_atom": 16.3}, {"order": "spins opposed in none of the Cr–Cr pairs at 3.61 Å, none at 3.63 Å and all at 6.46 Å", "energy_meV_per_magnetic_atom": 17.2}, {"order": "spins opposed in all of the Cr–Cr pairs at 3.61 Å, half at 3.63 Å and half at 6.46 Å", "energy_meV_per_magnetic_atom": 38}]}, "measured": ["Measured on CrPSe3 (C2/m): ordered moment 3.2 μB (for Cr, 25 K, neutron powder diffraction)."], "structure": {"cell": {"a": 10.682, "b": 3.608, "c": 11.191}, "sites": [["Cr", "4c", -0.1252, 0.25, 0.0748], ["P", "4c", 0.358, 0.25, 0.7847], ["Se", "4c", 0.1432, 0.25, 0.7647], ["Se", "4c", 0.1342, 0.25, 0.4281], ["Se", "4c", 0.3902, 0.75, 0.5817]], "relaxed_in": "r²SCAN+rVV10", "starting_structure": "a calculated one from the Alexandria database"}, "ground_state": {"method": "r²SCAN+rVV10", "program": "dft", "energy_above_hull_meV_per_atom": 31}, "notes_on_the_results": {"notes": ["By their coarse meshes of k-points, the list's energies can be several meV off.", "The crystal's relaxation moved far from the starting structure.", "This is the lowest state found from 31 collinear starts. The list's distances and energies, per Cr, are from rougher runs with fewer k-points, on one structure close to the final one. The list leaves out further states, from +30 up.", "Parallel spins gain 310 meV per Cr by a distortion that changes the crystal's symmetry, to which an opposed order led."]}}